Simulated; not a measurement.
{"formula": "Ni2IrZn3", "space_group": "P-3m1", "property": "plasma frequency and Fermi velocity", "method": {"name": "r²SCAN", "program": "The DFT code and BoltzTraP2 26.3.1", "known_error": "In our tests on 28 metals, its plasma frequencies missed the measured ones by 13% in the median and were mostly too high, most of all in the magnets Fe and FeSn, at 1.7 and 2.6 times the measured."}, "notes": ["BoltzTraP2 interpolated the bands from 2719 irreducible k-points. The sums over the Fermi surface are at 300 K, without spin–orbit coupling. The plasma frequency is Drude's, unscreened. All electrons are taken to have one mean free path λ, which isn't calculated. Correlations that make electrons heavier are left out."], "structure": {"cell": {"a": 4.116, "c": 10.083}, "sites": [["Ni", "1a", 0, 0, 0], ["Ni", "1b", 0, 0, 0.5], ["Ni", "2d", "1/3", "2/3", 0.1647], ["Ir", "2d", "1/3", "2/3", 0.671], ["Zn", "2c", 0, 0, 0.2432], ["Zn", "2d", "1/3", "2/3", 0.4177], ["Zn", "2d", "1/3", "2/3", 0.9225]], "relaxed_in": "r²SCAN", "starting_structure": "a calculated one from the Alexandria database"}, "values": {"plasma_frequency_eV": 4.69, "rms_fermi_velocity_1e5_m_per_s": 7.4, "resistivity_times_mean_free_path_1e-16_ohm_m2": 17.4, "lowest_plasma_frequency_eV": 4.24, "highest_plasma_frequency_eV": 4.9, "resistivity_times_mean_free_path_along_best_axis_1e-16_ohm_m2": 16.2, "resistivity_times_mean_free_path_along_worst_axis_1e-16_ohm_m2": 20.5}, "ground_state": {"method": "r²SCAN", "program": "dft", "energy_above_hull_meV_per_atom": 9, "magnetic_order": "none"}, "notes_on_the_results": {"notes": ["The plasma frequency is 4.90 eV in the ab plane and 4.24 along c, with a root mean square of 4.69. On their own k-mesh, these sums have 0.19 states per eV and atom at the Fermi level.", "The resistivity times λ is 16.2 × 10⁻¹⁶ Ω m² in the ab plane and 20.5 along c, with a harmonic mean of 17.4."]}, "run_times": {"this_property": ["r²SCAN single point with band energies (12 atoms, 400 k-points, bands at 68 k-points): 20 s on 4 vCPUs (AMD EPYC).", "r²SCAN single point with band energies, 10 runs (12 atoms, 400 k-points): from 7 s (bands at 168 k-points) to 33 s (bands at 1,103 k-points) on 16 vCPUs (AMD EPYC), summing to 3.6 min.", "BoltzTraP2, band interpolation and Boltzmann transport, 5 runs (12 atoms, 7 bands): from 9 s (68 irreducible k-points) to 46 s (2,719 irreducible k-points) on 4 vCPUs (Intel Xeon), summing to 88 s.", "Together these used 65 vCPU-minutes."]}}